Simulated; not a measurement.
{"formula": "Zr6Os7Ga16", "space_group": "Fm-3m", "property": "Bader charges", "method": {"name": "r²SCAN, with Bader's analysis of the density", "program": "our DFT code", "known_error": "In our tests on over 100 crystals, our DFT code's and VASP's mean charges of an element differed by 0.01 e in the median, and by about 0.3 e at most, in perchlorates, where our DFT code's match a calculation with all the electrons."}, "notes": ["Sites are numbered by element in the order of the structure's list, and are given only where an element's atoms differ by 0.05 e or more.", "A Bader charge is not an oxidation state: in a salt it's usually smaller, and in an alloy it also counts how the atoms share the space.", "Our own script averages the atoms' charges, and gives any maximum of the density on a bond between two like atoms of a non-metal or metalloid to those atoms.", "Electrons between the atoms, as in an electride, count as an atom's unless the density has a maximum there.", "The values leave out spin–orbit coupling."], "values": {"mean_charges_e": {"Zr": 1.51, "Os": -1.48, "Ga": 0.08}, "charges_of_unlike_sites_e": {"Os1": -1.4, "Os2": -1.49, "Ga1": 0.24, "Ga2": -0.08}, "mean_basin_volumes_Å3": {"Zr": 15.3, "Os": 21.6, "Ga": 14.3}}, "structure": {"cell": {"a": 12.357}, "sites": [["Zr", "24e", 0.2823, 0, 0], ["Os", "4a", 0, 0, 0], ["Os", "24d", 0, 0.25, 0.25], ["Ga", "32f", 0.1238, 0.1238, 0.1238], ["Ga", "32f", 0.3448, 0.3448, 0.3448]], "relaxed_in": "r²SCAN", "starting_structure": "a calculated one from the Materials Project"}, "ground_state": {"method": "r²SCAN", "program": "our DFT code", "energy_above_hull_meV_per_atom": 103, "magnetic_order": "none"}, "notes_on_the_results": {"notes": ["The remaining notes are on the crystal's structure and ground state.", "Spin–orbit coupling takes the ground state's density of states at the Fermi level from 0.41 to 0.54 per eV per atom."]}, "run_times": {"this_property": ["Our DFT code, r²SCAN single point with Bader charges (29 atoms, 6×6×6 k-mesh): 22 s on 16 vCPUs (AMD EPYC)."]}}